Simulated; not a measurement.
{"formula": "NaLi2MnH6", "space_group": "R3", "property": "effective masses", "method": {"name": "r²SCAN without spin–orbit coupling or phonons, as the bare bands' conductivity masses, averaged over each edge's carriers at 300 K", "program": "The DFT code and BoltzTraP2 26.3.1", "known_error": "We have no test on magnets or on bands as narrow as its holes', whose masses depend strongly on the functional, and whose real carriers often hop as small polarons."}, "notes": ["A carrier's mass is the harmonic mean over directions.", "The distance to the next band is the least at one k-point, among the states within 0.1 eV of the edge.", "The masses are averaged over magnetic domains.", "A density-of-states mass is that of one band with both spins which would hold as many carriers.", "The moments are held in their order, which a real crystal may have lost at 300 K. Another order, even of nearly the same energy, can halve or double a heavy mass.", "Coordinates of k are in the reciprocal axes of the conventional cell.", "The remaining notes are on the crystal's structure and ground state.", "r²SCAN can choose the wrong magnetic order, or give one to a crystal that really has none."], "caution": "Some of these results are doubtful; see the notes after them.", "structure": {"cell": {"a": 4.88, "c": 13.113}, "sites": [["Na", "3a", 0, 0, 0], ["Li", "3a", 0, 0, 0.2244], ["Li", "3a", 0, 0, 0.7559], ["Mn", "3a", 0, 0, 0.5462], ["H", "9b", 0.0421, 0.3724, 0.1477], ["H", "9b", 0.1195, 0.7313, 0.2932]], "relaxed_in": "r²SCAN", "starting_structure": "a calculated one from the Alexandria database"}, "values": {"electron_mass_mₑ": 2.1, "electron_masses_by_direction_mₑ": {"in the ab plane": 1.6, "along c": 6.6}, "electron_density_of_states_mass_mₑ": 3.4, "effective_density_of_conduction_states_at_300_K_per_cm3": 1.6e+20, "conduction_bottom_at": "near k = (0, 0.36, 1.18)", "distance_to_the_next_conduction_band_of_its_spin_eV": 0.19, "distance_to_the_conduction_bottom_of_the_other_spin_eV": 0.42, "hole_mass_mₑ": 6.0, "hole_masses_by_direction_mₑ": {"in the ab plane": 5.1, "along c": 9.6}, "hole_density_of_states_mass_mₑ": 4.2, "effective_density_of_valence_states_at_300_K_per_cm3": 2.1e+20, "valence_top_at": "zone-boundary point k = (0.5, 0, 0.5)", "distance_to_the_next_valence_band_of_its_spin_eV": 2.63, "distance_to_the_valence_top_of_the_other_spin_eV": 1.29}, "ground_state": {"method": "r²SCAN", "program": "dft", "energy_above_hull_meV_per_atom": 44, "magnetic_order": "ferromagnetic", "kind_of_order_is_decided_in_this_method": false}, "notes_on_the_results": {"notes": ["HSE06 puts the conduction bottom at zone-boundary point k = (0, 0.5, 1), so the electrons' masses may differ from these.", "The gap of these bands, 0.69 eV, is well under HSE06's, 2.58, but HSE06 can overstate the gaps of such compounds, so either may be the nearer.", "The remaining notes are on the crystal's structure and ground state.", "A distortion to a lower symmetry strains the crystal by up to 1.6% and shifts atoms by up to 0.07 Å, which is averaged out in the structure that is given.", "Without a U, the gap in r²SCAN of a compound with moments on an open d shell can be several times too narrow."]}, "run_times": {"this_property": ["r²SCAN single point with band energies, 6 runs (10 atoms, 448 k-points, spin-polarised): from 8 s (bands at 245 k-points) to 31 s (bands at 325 k-points) on 16 vCPUs, summing to 1.9 min.", "BoltzTraP2, band interpolation and Boltzmann transport (10 atoms, 4 bands, 840 irreducible k-points): 22 s on 4 vCPUs (AMD EPYC).", "Together these used 31 vCPU-minutes."]}}